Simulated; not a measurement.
{"formula": "SrMgCu2Si2", "space_group": "P-3m1", "property": "orbital make-up of the electronic states", "method": {"name": "r²SCAN, with Löwdin's projections of the states", "program": "our DFT code", "known_error": "In our tests on 61 crystals, our DFT code and VASP agreed within 0.05 eV on a centre and 1 point on a share nine times in ten, but another choice of orbitals often changes a share by 10 to 60% of itself, and typically moves a centre by 0.1 eV, or by 0.3 for an early metal's d and 0.7 for a metal's p."}, "notes": ["Our DFT code projects the states on free atoms' orbitals, made orthogonal by Löwdin's method, and our own script averages over energy, so counts and shares are approximate.", "A shell's centre is the mean energy of the middle 80% of its filled states, over all its element's atoms, and its marks are the means around their 10% and 90% points. Its count includes its share of the bonds, so a formally empty shell has one too.", "Energies are from the Fermi level, and states are counted down to −12 eV, or −17 for Si 3p. A shell may have gaps between its marks, so its centre is a mean and needn't be a level. Weight in a distant band can pull a mark far out, and the centre too.", "Densities of states are of both spins, and are converged to about 5%, except beside narrow peaks and in dips. Those at the Fermi level are averaged over about 0.1 eV, so beside a steep edge they take in its tail.", "The rest of the states lies in shells that aren't named, such as most elements' outer s, or in no orbital, as between the atoms. Most metals' empty p shells aren't projected on, so their neighbours' counts and shares take in part of that weight.", "The empty d shell of Sr is projected on for the shares, and not for the counts.", "The d shell of Sr is wide enough to take in part of the neighbours' states, so its weight at the Fermi level can be too high."], "structure": {"cell": {"a": 4.161, "c": 7.303}, "sites": [["Sr", "1a", 0, 0, 0], ["Mg", "1b", 0, 0, 0.5], ["Cu", "2d", "1/3", "2/3", 0.3335], ["Si", "2d", "1/3", "2/3", 0.7022]], "relaxed_in": "r²SCAN", "starting_structure": "a calculated one from the Alexandria database"}, "values": {"filled_shells": {"Cu 3d": {"electrons_per_atom": 9.7, "centre_eV": -3.62, "lower_mark_eV": -4.5, "upper_mark_eV": -2.7}, "Si 3p": {"electrons_per_atom": 3.8, "centre_eV": -2.75, "lower_mark_eV": -5.3, "upper_mark_eV": -0.5}}, "states_at_the_fermi_level_per_eV_per_atom": 0.39, "mean_states_per_eV_per_atom_in_ranges_from_the_fermi_level": {"−1.5 to 0 eV": 0.39, "−0.3 to 0 eV": 0.42, "0 to 0.3 eV": 0.35, "0 to 1.5 eV": 0.27}, "shares_at_the_fermi_level_percent": {"Si 3p": 53, "Sr 4d": 23, "Cu 3d": 12, "the rest": 12}, "states_at_the_fermi_level_per_eV_per_atom_of_its_element": {"Sr 4d": 0.53, "Cu 3d": 0.14, "Si 3p": 0.62}}, "ground_state": {"method": "r²SCAN", "program": "our DFT code", "energy_above_hull_meV_per_atom": 86, "magnetic_order": "none"}, "notes_on_the_results": {"notes": ["Within 1.5 eV of the Fermi level the density of states, per eV and atom and averaged over about 0.1 eV, is highest (0.57) at the lower end of that range. Within 1.5 eV of the Fermi level it is lowest (0.17) at +0.90 eV."]}, "run_times": {"this_property": ["Our DFT code, r²SCAN single point with density of states, 2 runs (6 atoms, 500 k-points, 2,916-point k-mesh for the density of states): 11 to 12 s each on 16 vCPUs (Intel Xeon).", "Of these, the runs added for the analysis of the shells (methods run: r²SCAN) used 2.9 vCPU-minutes.", "Of these, the runs added for the analysis of the Fermi level (methods run: r²SCAN) used 3.2 vCPU-minutes.", "A calculation may also rest on runs that weren't added for it."]}}